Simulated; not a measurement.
{"formula": "Sn2WF8", "space_group": "C2/m", "property": "magnetic ground state among collinear orders", "method": {"name": "r²SCAN+U+rVV10 (U = 3 eV on W)", "program": "dft", "known_error": "On oxides and halides with a U in our tests, it told rightly whether a magnet has a net moment or is an antiferromagnet in 158 of 184, missed measured ordered moments by 0.3 μB on average, and gave an order to 10 of 11 that really have none. Its competing phases and elements may have used one too. Put on one zero, their energies agreed within 0.13 meV per atom in nine of ten, but about one magnetic run in fifty ended in another state."}, "notes": ["The moments are spins alone, and a site's is that within a sphere whose radius is about 0.4 of its atom's shortest bond. That holds only a third to three quarters of a 4d or 5d ion's spin.", "A label such as F3 counts that element's sites, in the structure's order.", "The values with spin–orbit coupling rest on a further run, with no atom moved and the spins started along c. All the others leave it out.", "The magnetic orders were compared without spin–orbit coupling, which is strong on W, and can change which is lowest."], "caution": "Some of these results are doubtful; see the notes after them.", "values": {"magnetic_order": "ferromagnetic", "kind_of_order_is_decided_in_this_method": false, "net_moment_μB_per_formula_unit": 2.0, "magnetisation_T": 0.13, "site_moments_μB": {"W": 0.93, "F3": 0.03}, "with_spin_orbit": {"sizes_of_spin_moments_μB": {"W": 0.91}, "net_spin_moment_μB_per_formula_unit": 1.95}, "without_it_on_the_same_k_points": {"sizes_of_spin_moments_μB": {"W": 0.93}, "net_spin_moment_μB_per_formula_unit": 2.0}, "list_of_orders": [{"order": "spins opposed in none of the W–W pairs at 5.38 Å and all at 6.01 Å", "energy_meV_per_magnetic_atom": -0.1}, {"order": "spins opposed in none of the W–W pairs at 5.38 Å and half at 6.01 Å", "energy_meV_per_magnetic_atom": 0.0}, {"order": "parallel spins", "energy_meV_per_magnetic_atom": 0}, {"order": "spins opposed in all of the W–W pairs at 5.38 Å and none at 6.01 Å", "energy_meV_per_magnetic_atom": 0.0}]}, "structure": {"cell": {"a": 9.408, "b": 7.469, "c": 5.381, "beta": 106.75}, "sites": [["Sn", "4i", 0.3607, 0, 0.6983], ["W", "2a", 0, 0, 0], ["F", "4i", 0.118, 0, 0.7549], ["F", "4i", 0.3948, 0, 0.1004], ["F", "8j", 0.1236, 0.1962, 0.2049]], "relaxed_in": "r²SCAN+U+rVV10 (U = 3 eV on W)", "starting_structure": "a calculated one from the Alexandria database"}, "ground_state": {"method": "r²SCAN+U+rVV10", "program": "dft", "energy_above_hull_meV_per_atom": 9}, "notes_on_the_results": {"notes": ["By their coarse meshes of k-points, the list's energies can be several meV off.", "The lowest orders that were compared lie within 1 meV per magnetic atom of each other, so in this method the crystal would order only below about 10 K, if at all, unless other pairs of spins couple more strongly.", "The lowest calculated mixture of competing phases rests on the fitted energy of W, with which that metal's compounds are usually off by 0.1 eV for each of its atoms, and seldom by over 0.3. Alloys and other metal-rich compounds of W are left out in r²SCAN+U+rVV10, and one of them might lower the mixture.", "The magnetic order is undecided, since the lowest states are too close to rank with confidence. One of them has opposed spins and no net moment, and the values are for another.", "No state is clearly lower than this one, of those found from 11 collinear starts. The list's distances and energies, per W, are from rougher runs with fewer k-points, on the structure relaxed from parallel spins. With the full k-points, and relaxed only where that promised a gain, the best other state lies 0.1 meV per W lower. That is so slight that parallel spins are shown by convention. The gap depends on the order: in r²SCAN+U+rVV10 and on the same k-points, another state, with opposed spins and no net moment, has a gap that is 0.09 eV wider. In the rougher runs, an opposed order at +0.1 meV per W has a gap in r²SCAN+U+rVV10 that is 0.14 eV wider than parallel spins'. The list leaves out further states, from +0.1 up.", "The electrons with a U may settle in several states, and this is the lowest that a search found in this cell.", "The gap in r²SCAN+U+rVV10 may be too narrow, but a U on Mo or W can also open a gap in a crystal that is really a metal."]}}